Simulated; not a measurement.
{"property": "capture of carriers at a defect's level", "host": "silicon", "formula": "Si", "space_group": "Fd-3m", "defect": "Sn on a site of Si next to an interstitial Si", "symbol": "Sn_Si–Si_i", "level": "(+2/+1)", "series": ["Capture at the levels of Sn_Si–Si_i in silicon", "Capture at the (+2/+1) level of Sn_Si in silicon, alone and with a neighbouring defect", "Capture at the (+2/+1) level of Si_i in silicon, alone and with a neighbouring defect"], "method": "Every value is calculated by DFT, and not measured, in our plane-wave PAW DFT code. Each is under its method's name: the screened hybrid HSE06; DD-r²SCAN, which is r²SCAN with a share of 1/ε∞ = 0.089 of unscreened exact exchange; the middle-range hybrid HISS; or plain r²SCAN, whose gap is too narrow. The cell has 216 sites, on r²SCAN's lattice, with a shifted 2×2×2 k-mesh and smooth cutoffs centred on 300 eV (HSE06, DD-r²SCAN, HISS and r²SCAN). Each charge's start came from a search of many sites, shapes and spins in r²SCAN and HSE06, on an earlier build. HSE06 relaxed those starts. To find two states that a downhill path joins, one charge's structure is then given the other charge and relaxed. Each method relaxed both states at those spins, and followed each along the line through the minima, with closed shells kept unpolarised. Lower electronic states were searched for at both minima's structures, and not at the other points. The points take a looser SCF tolerance than the default, which moved a test's energy by under 0.2 meV. Where the carrier leaves its orbital on the defect, the difference of the two curves is extended as a straight line. Levels have Kumagai and Oba's correction (Phys. Rev. B 89, 195205), and count from that method's own band edges. Cross-sections follow Alkauskas, Yan and Van de Walle (Phys. Rev. B 90, 075202), on each method's anharmonic curves. All take HSE06's electron–phonon coupling with the bands within 26 meV of the edge, uncorrected for the cell's charge, and a point charge's Sommerfeld factor at HSE06's harmonic mean mass. That analysis is by our own code. There is no spin–orbit coupling, dispersion term, vibrational entropy or narrowing of the gap by vibrations.", "lab_check": {"result": "This kind missed most of the marks that were set before it was compared with measurements. Only its levels passed. The figures are HSE06's, mostly for Si, Ge and GaN, and no gate oxide or silicon nitride was checked.", "levels": "Passed in HSE06 and DD-r²SCAN, and missed in the other two. 55 of 57 were found, and missed by 0.13 eV on average (10% of the gap), and by up to 0.67. DD-r²SCAN's missed by 0.13, HISS's by 0.18 and r²SCAN's by 0.28. Differences within a host missed by 0.14 eV, which is 90% of their mean size, though those over 0.2 eV had the right sign in 93% of pairs. The only three in oxides (Ga₂O₃ and ZnO) were all about 0.4 eV too shallow (34 to 71% of their depth). HSE06's gaps of GaN and AlN are 8% too narrow, and the other hybrids' 5 to 16% too wide. Oxides' gaps may be further off.", "relaxation_energies": "Missed. 20 were too large by 0.17 eV on average (53% of the measured mean), as an offset and not a factor, and the other hybrids' were larger still. In GaN about 0.07 eV of that comes from how the measured ones are defined. Changes within a host were good to 28%, and those over 0.1 eV had the right sign in 96% of pairs. Ten phonon energies were 37% too low, largely as they leave out the ions beyond the cell.", "light": "Missed. All 16 energies were too low, by 0.45 eV on average (17%; DD-r²SCAN's missed by 12% and HISS's by 11%) and by up to 1.3 in ZnO, though changes over 0.2 eV within a host all had the right sign. Ten widths in GaN were within 11% on average, but their order was unreliable.", "cross_sections": "Missed badly. 30 of 44 got a value. The 16 that release under three times their relaxation energy were off by a median factor of 10, and by up to 10⁵. The other 14 were off by a median factor of about 6,000, and by up to 10¹⁰ or more, nearly all too low, as were all 7 at attractive centres.", "barriers": "Missed. The cross-sections' own had a value for only 11, which missed by 0.02 eV on average, or as much as their size. Of the 16 classical barriers on the curves, 8 were under 0.1 eV, and the rest were 0.12 to 2.3 eV. So a high barrier or a small cross-section here doesn't show that the real capture is slow."}, "known_error": "A random sample, of 69 levels of 25 defects, was repeated in HSE06 in a cell about twice as large, at one k-point. In gaps over 2 eV the levels moved by 0.3% of the gap on average, the relaxation energies by 1.5% of their mean and the barriers by 5% of theirs. In narrower gaps those were 1.3%, 7% and 27%, the last mostly in a few cases. Cross-sections typically moved under twofold, but at worst by over 10⁵ (in Ge). By the later, fuller set of those repeats, about one in nine distances between the minima, and one in seven Huang–Rhys factors, moved by 10% or more. Searching 26 crossings in all coordinates changed their barriers by about 20% of their mean, and lowered 5 by over 0.1 eV. In a small cell, VASP's HSE06 repeated 172 sums of the two relaxation energies to 0.3% of their mean in the wider gaps, and to 0.5% in the narrower. In one more it ended in another electronic state, and was 55% higher. A barrier that rests on an extended curve is rough. Searching 61 defects again, with three times the random moves, found a lower state at 7 of their 183 stable charges (4%).", "definitions": "Q is the mass-weighted distance along the straight line from the higher charge's minimum (x = 0) to the lower's (x = 1). A charge's relaxation energy is its energy at the other's structure above its own minimum. Its phonon energy is from the cell's curvature along Q about that minimum, and its Huang–Rhys factor counts the phonons in its relaxation. A barrier on the curves is the least classical energy at which the two states meet, with the carrier at its band's edge. Tunnelling or a crossing off the line can make a real activation energy far lower, and a repulsive centre's field adds to it. Marcus's is (released − λ)²/4λ, for the mean relaxation energy λ, where the two are within twofold. A capture is inverted if it releases more than the final charge's relaxation energy. Light's energies are vertical ones, between the level and that band's edge. They're given where they lie in the gap and both charges keep the carrier on the defect, and don't show that it glows. A width is at half height, for a Gaussian. It takes one vibration along the line for all those in the cell, and so is narrower than they would give wherever soft and stiff ones both take part. A cross-section is for direct capture by many phonons alone, into one final structure, and is the coefficient over √(3kT/m), with the density-of-states mass. It leaves out capture through excited or hydrogen-like states, other vibrations, Auger capture and light, so a real one can be far larger. The carrier is taken to be in its band, though many oxides trap holes by themselves. A host's atom between the sites, with an empty site beside it, has sometimes just swung aside by about 1 Å, with its bonds whole. A small v is a vacancy.", "notes_with_values_in_HSE06_unless_they_name_another_method": ["Some of these results are doubtful; see the notes after them."], "band_gap_eV": {"HSE06": 1.14, "DD-r²SCAN": 1.15, "HISS": 1.42, "r²SCAN": 0.77}, "level_above_valence_band_eV": {"HSE06": 0.73, "DD-r²SCAN": 0.66, "HISS": 0.9, "r²SCAN": 0.46}, "distance_between_the_minima_u½Å": {"HSE06": 2.49, "DD-r²SCAN": 2.67, "HISS": 2.77, "r²SCAN": 2.48}, "longest_move_of_an_atom_Å": {"HSE06": 0.4, "DD-r²SCAN": 0.44, "HISS": 0.46, "r²SCAN": 0.4}, "states": [{"charge": 2, "net_spin_μB": 0, "structure_in_HSE06": "One Si lies between the sites, with 9 Si at 2.48 to 2.83 Å and 1 Sn at 2.83 Å. One Sn lies on a 4-fold site of Si, with 5 Si at 2.52 to 2.83 Å. Those two atoms are 2.83 Å apart.", "relaxation_energy_eV": {"HSE06": 0.29, "DD-r²SCAN": 0.33, "HISS": 0.36, "r²SCAN": 0.28}, "phonon_energy_meV": {"HSE06": 20, "DD-r²SCAN": 20, "HISS": 20, "r²SCAN": 20}, "Huang_Rhys_factor": {"HSE06": 15.0, "DD-r²SCAN": 16.0, "HISS": 18.0, "r²SCAN": 14.0}}, {"charge": 1, "net_spin_μB": 1, "structure_in_HSE06": "One Si lies between the sites, with 9 Si at 2.44 to 3.06 Å and 1 Sn at 2.67 Å. One Sn lies on a 4-fold site of Si, with 5 Si at 2.52 to 2.68 Å. Those two atoms are 2.67 Å apart.", "relaxation_is_a_rough_one_from_an_extended_curve_in": "HSE06 and r²SCAN", "relaxation_energy_eV": {"HSE06": 0.16, "DD-r²SCAN": 0.16, "HISS": 0.19, "r²SCAN": 0.17}, "phonon_energy_meV": {"HSE06": 18, "DD-r²SCAN": 19, "HISS": 20, "r²SCAN": 17}, "Huang_Rhys_factor": {"HSE06": 8.8, "DD-r²SCAN": 8.5, "HISS": 9.5, "r²SCAN": 10.0}}], "electron_capture": {"reaction": "Sn_Si–Si_i(+2) + e⁻ → Sn_Si–Si_i(+1)", "centre": "attractive", "energy_released_eV": {"HSE06": 0.41, "DD-r²SCAN": 0.48, "HISS": 0.52, "r²SCAN": 0.31}, "barrier_rests_on_an_extended_curve_in": "HSE06 and r²SCAN", "barrier_on_the_curves_eV": {"HSE06": "0.1 to 0.2, by where the extension begins", "DD-r²SCAN": "not found, as the level stops moving", "HISS": "not found, as the level stops moving", "r²SCAN": 0.04}, "Marcus's_barrier_eV": {"HSE06": 0.04, "HISS": 0.06, "r²SCAN": 0.01}, "emitted_light_eV": {"DD-r²SCAN": 0.32, "HISS": 0.33}, "absorbed_light_that_frees_the_carrier_eV": {"HSE06": 0.69, "DD-r²SCAN": 0.81, "HISS": 0.88, "r²SCAN": 0.59}, "doubts_on_the_cross_section": "An attractive centre often captures much faster through its hydrogen-like states. A value over 1.3e-13 cm² passes what s-wave scattering allows at 300 K, so it only shows that the capture is very fast.", "direct_multiphonon_cross_section_at_300_K_cm²": {"r²SCAN": 7.9e-13}, "in_HSE06": {"coupling_eV_per_u½Å": 0.046, "coupling_taken_at": "Sn_Si–Si_i(+1)", "Sommerfeld_factor_at_300_K": 15.0}}, "hole_capture": {"reaction": "Sn_Si–Si_i(+1) + h⁺ → Sn_Si–Si_i(+2)", "centre": "repulsive", "energy_released_eV": {"HSE06": 0.73, "DD-r²SCAN": 0.66, "HISS": 0.9, "r²SCAN": 0.46}, "barrier_rests_on_an_extended_curve_in": "HISS", "barrier_on_the_curves_eV": {"HSE06": 0.17, "DD-r²SCAN": 0.09, "HISS": 0.24, "r²SCAN": 0.02}, "Marcus's_barrier_eV": {"HSE06": 0.29, "HISS": 0.35, "r²SCAN": 0.06}, "emitted_light_eV": {"HSE06": 0.45, "DD-r²SCAN": 0.33, "HISS": 0.54, "r²SCAN": 0.18}, "its_width_at_0_K_eV": {"HSE06": 0.19, "DD-r²SCAN": 0.2, "HISS": 0.21}, "absorbed_light_that_frees_the_carrier_eV": {"DD-r²SCAN": 0.82, "HISS": 1.09}, "direct_multiphonon_cross_section_at_300_K_cm²": {"HSE06": 3.5e-19, "DD-r²SCAN": 2.3e-18, "HISS": 5.6e-20, "r²SCAN": 6.9e-18}, "its_range_among_the_hybrids_in_decades": 1.6, "in_HSE06": {"coupling_eV_per_u½Å": 0.01, "coupling_taken_at": "Sn_Si–Si_i(+1)", "Sommerfeld_factor_at_300_K": 0.042, "coefficient_at_300_K_cm³_per_s": 5.5e-12, "cross_section_cm²": {"150 K": 9.6e-21, "450 K": 2e-18}, "its_activation_energy_near_300_K_eV": 0.12}}, "agreement_between_methods": {"the_level_lies": {"in the gap's upper half": "HSE06, DD-r²SCAN, HISS and r²SCAN"}, "the_electron's_capture_is": {"inverted": "HSE06, DD-r²SCAN, HISS and r²SCAN"}, "the_hole's_capture_is": {"inverted": "HSE06, DD-r²SCAN, HISS and r²SCAN"}, "range_of_λ_among_the_hybrids_as_percent_of_its_mean": 20}, "atoms_in_HSE06": {"orbital_that_takes_the_carrier": "By Löwdin's projections at x = 0.5 and one k-point, which can make like atoms differ, it has 24% on Si1 (mostly p), and 14% on the half of the atoms that is furthest from the defect.", "bonds_and_near_distances_that_change_most_Å_from_+2_to_+1": ["Si4–Si1 2.491 → 2.768", "Si11–Si1 2.798 → 2.554", "Si9–Si1 2.796 → 2.555", "Si1–Sn1 2.835 → 2.675", "Si5–Si1 2.491 → 2.441", "Si3–Sn1 2.636 → 2.679"], "columns": "atom | place at x = 0, in Å from the defect's middle | move to x = 1, in Å | moments at x = 0 and 1, in μB", "nearest_atoms": ["Sn1 | 0.00 -1.42 0.00 | 0.01 -0.02 -0.01 | 0.00 0.03", "Si1 | 0.00 1.42 0.00 | -0.24 -0.20 0.25 | 0.00 0.20", "Si2 | -1.50 0.14 -1.50 | 0.01 0.01 -0.06 | 0.00 0.05", "Si3 | 1.50 0.14 1.50 | 0.06 0.00 -0.01 | 0.00 0.05", "Si4 | 1.42 2.90 -1.41 | -0.07 -0.08 0.07 | 0.00 0.02", "Si5 | -1.41 2.90 1.42 | -0.02 0.08 0.02 | 0.00 0.06", "Si6 | 1.51 -2.77 -1.51 | 0.02 0.00 -0.02 | 0.00 0.01", "Si7 | -1.51 -2.77 1.51 | 0.01 -0.01 -0.01 | 0.00 0.00", "Si8 | 0.01 1.50 -2.79 | 0.00 0.00 0.00 | 0.00 0.02", "Si9 | -2.79 1.50 0.01 | 0.02 0.00 0.01 | 0.00 0.04", "Si10 | 2.80 1.50 0.00 | 0.00 0.00 0.00 | 0.00 0.02", "Si11 | 0.00 1.50 2.80 | -0.01 0.00 -0.02 | 0.00 0.04", "Si12 | 0.00 4.25 0.00 | -0.01 -0.01 0.01 | 0.00 0.02", "Si13 | 2.79 4.25 -2.79 | -0.06 -0.06 0.06 | 0.00 0.02"]}, "curves_in_HSE06": {"columns": "x | Q in u½Å | the cell's energy in eV above its own minimum, of Sn_Si–Si_i(+2) | of Sn_Si–Si_i(+1). Brackets mark a point that the curve leaves out, as one charge's electrons are changing their state there or before it, and a dash one that wasn't obtained.", "points": ["-2.21 | -5.51 | 2.665 | –", "-1.78 | -4.44 | 1.469 | –", "-1.32 | -3.28 | 0.678 | –", "-0.70 | -1.75 | 0.161 | (0.232)", "0.00 | 0.00 | 0.000 | (0.138)", "0.25 | 0.62 | 0.018 | 0.095", "0.50 | 1.24 | 0.071 | 0.049", "0.75 | 1.87 | 0.160 | 0.014", "1.00 | 2.49 | 0.287 | 0.000", "1.74 | 4.34 | 0.912 | 0.173", "2.34 | 5.82 | (1.688) | 0.627", "2.96 | 7.37 | (2.135) | 1.087", "3.70 | 9.22 | – | 1.717"]}, "host_crystal": {"primitive_cell_Å": ["0.0000 2.7221 -2.7221", "-2.7221 -2.7221 0.0000", "0.0000 2.7221 2.7221"], "supercell_matrix": [[-3, -6, -3], [-3, 0, 3], [-3, 0, -3]], "nearest_image_Å": 16.3, "means_over_directions_in_HSE06": {"optical_permittivity": 11.22, "static_permittivity": 11.2}, "masses_of_one_band_and_valley_in_HSE06": {"electron": {"density_of_states": 0.32, "harmonic_mean": 0.26}, "hole": {"density_of_states": 0.57, "harmonic_mean": 0.22}}}, "notes_on_the_results": {"notes_with_values_in_HSE06_unless_they_name_another_method": ["Sn_Si–Si_i(+1) is never the lowest charge (a negative U), by at least 0.01 eV: +2 and 0 are equal at 0.72 eV from the valence band's edge.", "In DD-r²SCAN and HISS the level stops moving along the line before it reaches the conduction band. An excited state, which an extended curve may follow, or other motions could still take it there, so this doesn't show that electrons are captured slowly.", "In DD-r²SCAN and HISS the carrier changes its orbital on the defect between the minima. The curves keep to one orbital, so barriers beyond that change are less sure."]}, "run_times": ["HSE06 relaxation and search for lower electronic states in our DFT code, 3 runs (217 atoms): 24 to 31 s each on one H200.", "HSE06 in our DFT code: both charges' relaxations, the points of both curves, and the searches for lower electronic states (217 atoms): 220 s on one H200.", "HSE06 relaxation of the perfect supercell, and band edges in the primitive cell, in our DFT code (216 atoms): 23 s on one H200.", "HSE06 electron–phonon couplings with the band edges in our DFT code (217 atoms): 201 s on one H200.", "DD-r²SCAN in our DFT code: both charges' relaxations, the points of both curves, and the searches for lower electronic states (217 atoms): 283 s on one H200.", "DD-r²SCAN relaxation of the perfect supercell, and band edges in the primitive cell, in our DFT code (216 atoms): 19 s on one H200.", "HISS in our DFT code: both charges' relaxations, the points of both curves, and the searches for lower electronic states (217 atoms): 248 s on one H200.", "HISS relaxation of the perfect supercell, and band edges in the primitive cell, in our DFT code (216 atoms): 29 s on one H100.", "r²SCAN in our DFT code: both charges' relaxations, the points of both curves, and the searches for lower electronic states (217 atoms): 1,102 s on 32 vCPUs (AMD EPYC).", "r²SCAN relaxation of the perfect supercell, and band edges in the primitive cell, in our DFT code (216 atoms): 36 s on 32 vCPUs (AMD EPYC)."]}